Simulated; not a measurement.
{"formula": "PtAuIn2", "space_group": "P-3m1", "property": "surface energy and work function", "of": {"face": "(0 0 0 1)", "terminations": ["In, with Pt at 1.25 Å beneath it as cut", "Au, with In at 1.48 Å beneath it as cut"]}, "method": {"name": "r²SCAN on a slab", "program": "dft", "known_error": "In our r²SCAN tests, work functions were 0.2 eV too low on average and up to 0.7 (37 faces of 16 crystals), and five elements' mean surface energies within 21% of measurement; compounds' are untested."}, "notes": ["The surface stress is rough: in our test on one face of a metal, it went from 0.8 to 1.9 N/m with the mesh and the thickness.", "The cut breaks 19.2 Au–In (2.87 Å) and 6.4 Pt–Au (2.74 Å) bonds per nm², for the two new faces together.", "The slab's two sides differ, so its energy and stress are their means, and any pair of numbers is in the order of the terminations.", "The slab is bare and stoichiometric. A learned potential (PET-OMat) chose its cut and starting positions, from which r²SCAN relaxed it, with its middle held. A reconstruction may have been missed, and no other thickness was tried.", "The values leave out spin–orbit coupling."], "values": {"mean_surface_energy_J_per_m2": 1.18, "work_function_eV": [3.79, 4.66], "mean_tensile_surface_stress_averaged_over_directions_N_per_m": 0.6, "outer_atoms_move_out_from_slab_middle_A": [{"In": -0.14}, {"Au": 0.01}]}, "structure": {"cell": {"a": 4.249, "c": 5.471}, "sites": [["Pt", "1a", 0, 0, 0], ["Au", "1b", 0, 0, 0.5], ["In", "2d", "1/3", "2/3", 0.2293]], "relaxed_in": "r²SCAN", "starting_structure": "a guess, made by putting other elements into another crystal's structure, and relaxing or resizing it with learned potentials", "slab": {"atoms": 12, "thickness_A": 16.4, "surface_cell": {"a": 4.25, "b": 4.25, "gamma": 120.0}}}, "ground_state": {"method": "r²SCAN", "program": "dft", "energy_above_hull_meV_per_atom": 0, "magnetic_order": "none"}, "notes_on_the_results": {"notes": ["Another cut of this face gives 1.19 J/m²."]}, "run_times": {"this_property": ["The learned potential PET-OMat, first guess at the structure, which DFT may not use (4 atoms): 10 s on 4 vCPUs (AMD EPYC).", "The learned potential PET-OMat, screening and relaxations of candidate slabs, 3 runs (at most 112 atoms): from 24 s (1 face) to 2.4 min (12 faces) on 16 vCPUs, summing to 3.3 min.", "r²SCAN relaxation in a fixed cell, 5 runs (cell with vacuum): from 24 s (16 atoms, 63 k-points, 4 steps) to 2.5 min (40 atoms, 30 k-points, 5 steps) on 16 vCPUs (Intel Xeon), summing to 6.4 min.", "r²SCAN single point, 6 runs: from 26 s (8 atoms, 1,248 k-points) to 2.9 min (40 atoms, 56 k-points, cell with vacuum) on 16 vCPUs, summing to 7.0 min.", "r²SCAN single point, 4 runs: from 18 s (4 atoms, 2,028 k-points) to 74 s (4 atoms, 2,288 k-points) on 4 vCPUs (Intel Xeon), summing to 3.2 min.", "Together these used 4.7 vCPU-hours.", "These runs were for 5 cuts of its faces together."]}}